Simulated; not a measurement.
{"formula": "Co3Al", "space_group": "Pmmn", "property": "band gap", "method": {"name": "HSE06, without phonons or spin–orbit coupling", "program": "dft", "known_error": "In our tests HSE06 closed several narrow gaps, of up to 0.3 eV, and an optical one of 0.75 eV. A zero can also be false where the real crystal has a lower symmetry."}, "notes": ["The remaining notes are on the crystal's structure and ground state.", "r²SCAN puts the magnetic metals Cr, Fe and Co too low in energy beside many of their compounds, so one that has been made can seem unstable, most of all where that element is among its competing phases.", "r²SCAN can give a metal moments that are too large, or that the real one lacks, and can choose the wrong order."], "values": {"band_gap_eV": 0.0}, "structure": {"origin_choice": 2, "cell": {"a": 4.167, "b": 4.927, "c": 4.401}, "sites": [["Co", "2a", 0.25, 0.25, 0.164], ["Co", "4e", 0.25, 0.0047, 0.6597], ["Al", "2b", 0.25, 0.75, 0.1598]], "relaxed_in": "r²SCAN", "starting_structure": "a calculated one from the Alexandria database"}, "ground_state": {"method": "r²SCAN", "program": "dft", "energy_above_hull_meV_per_atom": 132, "band_gap_eV": 0.0, "magnetic_order": "ferromagnetic"}, "notes_on_the_results": {"notes": ["Neither spin has a gap at the Fermi level in HSE06.", "HSE06's result is from a start with a U on the d or f orbitals (but none in the result), which ends 13 meV per atom below the usual start, with no atom moved.", "The remaining notes are on the crystal's structure and ground state.", "Another structure of this formula, one built by analogy with a form of Fe₃Al, in space group Fm-3m, lies 88 meV per atom below the crystal."]}, "run_times": {"this_property": ["HSE06 single point with band energies, 2 runs (8 atoms, 216 k-points, bands at 8 k-points, spin-polarised): 3.4 to 3.6 min each on 16 vCPUs (AMD EPYC).", "HSE06 single point (8 atoms, 216 k-points, spin-polarised): 1.8 min on 16 vCPUs (AMD EPYC).", "Together these used 2.4 vCPU-hours."]}}